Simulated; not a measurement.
{"formula": "AgGa4S7", "space_group": "Pmn2_1", "property": "relaxed structure and formation energy", "method": {"name": "r²SCAN+rVV10", "program": "dft", "known_error": "On compounds with a large volume per atom in our tests, it missed measured formation enthalpies by 0.06 eV per atom and volumes by 1.7% on average. Its competing phases and elements may have used any of our builds. Put on one zero, their energies agreed within 0.13 meV per atom in nine of ten, but about one magnetic run in fifty ended in another state."}, "notes": ["The hull is built from a list of measured and predicted phases of these elements, in the same method. Most of those were relaxed by a learned potential and then loosely by DFT, which in a few left the potential's cell as it was.", "In our tests the cohesive energies of 22 transition metals missed by 0.4 eV per atom on average, and a compound carries its elements' errors in proportion.", "A label such as Ga1 counts that element's sites, in the structure's order.", "The formation energy is relative to fcc Ag, α-Ga and orthorhombic S₈.", "Our list of phases has no other structure of this formula, so none was compared.", "r²SCAN+rVV10 can choose the wrong magnetic order, or give one to a crystal that really has none."], "caution": "Some of these results are doubtful; see the notes after them.", "values": {"formation_energy_eV_per_atom": -0.584, "energy_above_hull_meV_per_atom": 133, "cohesive_energy_eV_per_atom": 3.65, "band_gap_eV": 0.05, "gap_is_direct": false, "least_direct_gap_eV": 0.17, "density_g_per_cm3": 3.53, "volume_Å3_per_atom": 23.95, "magnetic_order": "ferromagnetic", "kind_of_order_is_decided_in_this_method": false, "net_moment_μB_per_formula_unit": 0.99, "dimensions_of_bonding": 3, "is_polar": true, "nearest_neighbours_Å": {"Ga–S": 2.25, "Ag–S": 2.42}, "neighbours": {"Ag": "3 S at 2.42 Å [AgS₃, with angles of 114 and 120°]", "Ga1 and Ga2": "4 S at 2.25 to 2.33 Å [GaS₄ tetrahedron, angles 101 to 118°]", "S1 and S3": "2 Ga at 2.26 to 2.28 Å and 1 Ag at 2.42 Å", "S2": "2 Ga at 2.25 and 2.26 Å (103° apart)", "S4": "3 Ga (1 at 2.31, 1 at 2.32 and 1 at 2.33 Å)"}, "shortest_distances_of_other_pairs_Å": {"Ga–Ga": 3.52, "Ag–Ga": 3.76}, "lowest_mixture_of_other_formulas": [{"formula": "Ga2S3", "space_group": "Cc", "share_of_atoms": 0.625, "formation_energy_eV_per_atom": -0.816, "structure_is_from": "the Materials Project"}, {"formula": "AgGaS2", "space_group": "I-42d", "share_of_atoms": 0.333, "formation_energy_eV_per_atom": -0.622, "structure_is_from": "the Materials Project"}, {"formula": "S", "share_of_atoms": 0.042}], "energy_above_that_mixture_meV_per_atom": 133}, "structure": {"cell": {"a": 14.248, "b": 6.572, "c": 6.139}, "sites": [["Ag", "2a", 0, 0.1663, 0], ["Ga", "4b", 0.1272, 0.6711, 0.1101], ["Ga", "4b", 0.2395, 0.8262, 0.5938], ["S", "2a", 0, 0.802, 0.9412], ["S", "4b", 0.1089, 0.6666, 0.4734], ["S", "4b", 0.143, 0.3603, 0.9491], ["S", "4b", 0.243, 0.1575, 0.4691]], "relaxed_in": "r²SCAN+rVV10", "before_relaxation": {"source": "a calculated one from the Alexandria database", "space_group": "Pmn2_1", "cell": {"a": 14.469, "b": 6.683, "c": 6.253}, "sites": [["Ag", "2a", 0, 0.1601, 0], ["Ga", "4b", 0.1268, 0.6725, 0.1123], ["Ga", "4b", 0.2413, 0.8278, 0.5922], ["S", "2a", 0, 0.7986, 0.9411], ["S", "4b", 0.1121, 0.6714, 0.472], ["S", "4b", 0.1401, 0.3591, 0.9548], ["S", "4b", 0.245, 0.1576, 0.4674]]}}, "notes_on_the_results": {"notes": ["DFT reaches this structure both by itself and after a learned potential has taken the relaxation's first steps. No distortion of lower symmetry was looked for, except any that an order of spins or orbitals brings, so the crystal may be unstable against one.", "Another state ties with parallel spins, which are shown by convention.", "Through its 3 S, Ag shares corners with 6 Ga. Through its 4 S, Ga1 shares corners with 2 Ag and 5 Ga (Ga–S–Ga 103 to 113°). Through its 4 S, Ga2 shares corners with 1 Ag and 6 Ga (Ga–S–Ga 103 to 113°).", "The magnetic order is undecided, since the lowest states are too close to rank with confidence.", "The band gap runs from the top of the valence bands at a point near k = (0, 0.1, 0) in the majority spin to the bottom of the conduction bands at a point near k = (0.5, 0.25, 0.49) in the other. The least direct gap within one spin lies at a point near k = (0.5, 0.25, 0.49). Here k is in the reciprocal axes of the conventional cell.", "In r²SCAN+rVV10, a gap as narrow as this crystal's is often half the real one, or less."]}, "run_times": {"relaxation_and_ground_state": ["The learned potential PET-MAD, first guess at the structure, which DFT may not use (24 atoms): 11 s on 4 vCPUs (Intel Xeon).", "r²SCAN+rVV10 single point, 19 runs: from 8 s (24 atoms, 18 k-points, spin-polarised) to 1.8 min (48 atoms, 32 k-points, spin-polarised, light settings) on 16 vCPUs, summing to 14 min.", "r²SCAN+rVV10 relaxation, 3 runs (24 atoms): from 16 s (24 k-points, 7 steps) to 2.0 min (60 k-points, spin-polarised, 9 steps) on 16 vCPUs (Intel Xeon), summing to 3.6 min.", "r²SCAN+rVV10 single point with band energies, 3 runs (24 atoms, 168 k-points, spin-polarised): from 37 s (bands at 16 k-points) to 59 s (bands at 101 k-points) on 16 vCPUs (AMD EPYC), summing to 2.4 min.", "Together these used 5.3 vCPU-hours."]}}